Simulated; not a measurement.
{"formula": "Na3BP2", "space_group": "P2_1/c", "property": "point defect", "of": {"defect": "Gd on Na's site", "site": ["Na", "4e", 0.2417, 0.0676, 0.9761]}, "method": {"name": "HSE06 supercell at one k-point, with the atoms held where r²SCAN left them after a search in PBEsol, and corrected for its size, with the 4f electrons of Gd held in the core, as many as Gd³⁺ has", "program": "VASP 6.6.1, with our DFT code for the band gap and the permittivities, and pydefect 0.10.1 for the correction", "known_error": "This sort of defect wasn't checked systematically, but donors' levels deeper than 0.1 eV were 0.3 eV from measured ones on average, and anion vacancies' 0.5 eV; any level at which the 4f shell of Gd gains or loses an electron is missing, and so is any charge that needs one."}, "notes": ["The 4f electrons of Gd are held in the core, so any band edge, level or trapping that they would bring is left out.", "Only the nearest neighbours are listed, so longer bonds may be left out.", "The remaining notes are on the crystal's structure and ground state.", "The gap in r²SCAN is typically 20 to 30% too narrow, by our tests."], "caution": "Some of these results are doubtful; see the notes after them.", "structure": {"cell": {"a": 6.97, "b": 9.227, "c": 9.112, "beta": 110.91}, "sites": [["Na", "4e", 0.2226, 0.0258, 0.3898], ["Na", "4e", 0.2417, 0.0676, 0.9761], ["Na", "4e", 0.2628, 0.7144, 0.1823], ["B", "4e", 0.226, 0.1715, 0.6821], ["P", "4e", 0.002, 0.7241, 0.3644], ["P", "4e", 0.4475, 0.0605, 0.732]], "relaxed_in": "r²SCAN", "starting_structure": "a measured one from the Crystallography Open Database"}, "values": {"host_band_gap_eV": 2.61, "stable_charges": [2, 1, 0, -1], "transition_levels": [{"charges": "+2/+1", "above_valence_band_eV": 1.23, "below_conduction_band_eV": 1.37}, {"charges": "+1/0", "above_valence_band_eV": 1.66, "below_conduction_band_eV": 0.95}, {"charges": "0/-1", "above_valence_band_eV": 2.32, "below_conduction_band_eV": 0.28}]}, "ground_state": {"method": "r²SCAN", "program": "our DFT code", "energy_above_hull_meV_per_atom": 6, "magnetic_order": "none"}, "notes_on_the_results": {"notes": ["Charges from +2 to −2 were calculated, in a supercell of 72 atoms whose images lie 11.6 Å apart. There, at one mean-value k-point, away from Γ, VASP relaxed 22 defect structures with PBEsol, and then, with r²SCAN, the best at each charge that the defect held. A relaxation stops, often at its first step in the second functional, once it is predicted to gain under 4 meV more in the first or 8 meV in the second, and that gain is counted. One that runs out of steps may have up to 50 meV left. The size correction (after Kumagai and Oba) uses a static permittivity of 7.0 to 12.3 by axis. Of three sites it is on the one that is lowest at a charge of +2, by 0.14 and 0.29 eV in PBEsol. Its other charges were started only there, and on another site its levels may differ.", "VASP then ran HSE06 on five of the defect's structures and on the perfect cell, with the atoms held. Those are the states that were stable in r²SCAN or might become so, and the hybrid hasn't tested any other charge. The valence-band top is the perfect cell's highest level, moved by r²SCAN's step from its k-point to the true top, and the gap of 2.6 eV is HSE06's by our DFT code.", "As the Fermi level rises through the gap, the defect's charge goes from +2 to +1, then 0, then −1. (+2/+1) lies 1.23 eV above the valence-band top and 1.37 eV below the conduction-band bottom. (+1/0) lies 1.66 eV above the valence-band top and 0.95 eV below the conduction-band bottom. (0/−1) lies 2.32 eV above the valence-band top and 0.28 eV below the conduction-band bottom.", "Counting from the valence-band top, the study from r²SCAN's energies, in the same gap, has (+2/+1) at 1.21 eV; (+1/0) at 1.71 eV; (0/−1) at 2.28 eV.", "At a charge of +2, it has 2 B at 2.72 to 3.00 Å, 5 P at 2.79 to 3.12 Å and 7 Na at 3.81 to 3.96 Å, where Na had 2 B at 2.81 to 3.08 Å, 4 P at 2.97 to 3.14 Å and 8 Na at 3.69 to 3.86 Å (of which 1 Na is now 3.97 Å away). At a charge of +1, with one unpaired electron and 87% of the atoms' spin on one Gd and one B, it has 2 B at 2.62 to 3.13 Å, 5 P at 2.84 to 3.04 Å and 6 Na at 3.72 to 3.95 Å, where Na had 2 B at 2.81 to 3.08 Å, 4 P at 2.97 to 3.14 Å and 8 Na at 3.69 to 3.86 Å (of which 2 Na are now 4.02 to 4.14 Å away), and lies 0.3 Å off the site. At a charge of 0, it has 5 P at 2.68 to 3.21 Å, 2 B at 2.73 to 2.83 Å and 3 Na at 3.51 to 3.87 Å, where Na had 2 B at 2.81 to 3.08 Å, 4 P at 2.97 to 3.14 Å and 8 Na at 3.69 to 3.86 Å (of which 5 Na are now 4.00 to 4.45 Å away and 1 P is now 4.17 Å away), and lies 0.8 Å off the site, and one P atom has moved 0.7 Å towards the defect's site. At a charge of −1, with one unpaired electron and 76% of the atoms' spin on one B and one Gd, it has 5 P at 2.76 to 3.11 Å, 2 B at 2.77 to 2.82 Å and 2 Na at 3.43 to 3.66 Å, where Na had 2 B at 2.81 to 3.08 Å, 4 P at 2.97 to 3.14 Å and 8 Na at 3.69 to 3.86 Å (of which 6 Na are now 3.93 to 4.46 Å away and 1 P is now 4.23 Å away), and lies 0.9 Å off the site, and one P atom has moved 0.8 Å towards the defect's site.", "In r²SCAN another spin lay about as low at a charge of 0. The hybrid wasn't run with that spin, so such a charge may be more stable than it seems here.", "In the study in r²SCAN, the last electron at a charge of −1 is bound hardly more deeply, if at all, than one that traps itself in the perfect crystal, which gains perhaps 0.22 eV with its self-interaction avoided. So it may belong or pass to the host, and that charge may not be stable. HSE06 often makes so wide a gap too narrow, by a few tenths of an eV or, in the widest, by over 2 eV, so levels may lie further from one edge or both than is given, and one just inside the true gap may be missed.", "The remaining notes are on the crystal's structure and ground state.", "An estimate puts this formula's other structure higher. It rests on a stored DFT result in our DFT code's r²SCAN+rVV10, shifted by a fit to the scale of our DFT code's r²SCAN. Only the shift depends on a structure that a learned potential relaxed."]}, "run_times": {"this_property": ["Our DFT code, r²SCAN single point (24 atoms, 20 k-points): 23 s on 4 vCPUs (AMD EPYC 7R43).", "Our DFT code, HSE06 single point with band energies (24 atoms, 20 k-points, bands at 4 k-points): 3.0 min on 32 vCPUs (Intel Xeon).", "Our DFT code, r²SCAN single point with band energies (24 atoms, 40 k-points, bands at 4 k-points): 9 s on 16 vCPUs (AMD EPYC).", "Our DFT code, r²SCAN DFPT Γ-point phonons, permittivity and Born charges with their ground state (24 atoms, 24 k-points, further k-points of its own for the field's response): 60 s on 16 vCPUs (AMD EPYC).", "pydefect, finite-size charge corrections, 24 runs: 2 to 3 s each on 4 vCPUs, summing to 52 s.", "Its runs, timed or not, include those on the perfect crystal, and the semilocal search for the defect's structures."]}}